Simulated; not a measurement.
{"step": "Ru(CH2CHCH2)2(cod)* → Ru(CH2CHCH2)2* + cod*", "covered_by": "NH*, 12 in the cell, or 7.5 a nm²", "abbreviations": {"cod": "1,5-cyclooctadiene, C8H12"}, "face": "Ru(0001)", "about": "Part of a network of reactions for the thermal atomic layer deposition of Ru on itself. The slab was cut from the crystal at rev-vdW-DF2's lattice (a = 2.711, c = 4.276 Å), and is 6.4 Å thick, with its lowest 50% of atoms held. In rev-vdW-DF2's tests of this slab with Cl, CO and an adatom, a finer k-mesh than the energies' moved an energy of adsorption by up to 0.01 eV (0.5%), a wider cell (where the site was the same) by 0.01 eV (0.6%), and more held layers by 0.07 eV (3.3%), where the percentages are of those energies' mean size.", "method": "Plane-wave PAW DFT in our DFT code. rev-vdW-DF2 made the structures and vibrations, from starts that learned potentials proposed, and r²SCAN+rVV10, optB88-vdW and RPBE are single points on those structures. optB88-vdW is close kin to rev-vdW-DF2, so their agreement shows little. RPBE has no dispersion, so it binds large fragments too weakly, to the slab and to each other. A star marks what is adsorbed. Energies are electronic, with no zero-point energy unless they say so. PET-MAD ran with D3 dispersion. The slab is Ru100, with its lowest 50 atoms held, in a cell of 1.59 nm² by 27.5 Å, with a dipole correction. Its k-mesh is 2×2 shifted for structures and 3×3 shifted for energies, which are extrapolated from a Gaussian smearing of 0.2 eV. Each energy had a search for lower electronic states. rev-vdW-DF2's also tested for a magnet, and the other methods have spin only where it found one. In a bond or a structure the slab's atoms are marked (s) and the layer's (l), and z is from the slab's highest atom under the layer alone. Atoms count as bonded within 1.22 times the sum of their covalent radii plus 0.1 Å, and hollows of different stacking aren't told apart. Wavenumbers are with the slab held still, so by the reduced mass the stretch of a bond to one of its atoms is too low, by up to about half where that atom is much the lighter. The layer is held still too, so the stretch of a heavy atom's bond to one of its light atoms can be several times too low. The layer's copies are spectators, and whatever the equation names is added to them. Every structure has that same count, which stay whole on the slab but are arranged anew, and its energy is taken against the layer alone, as its own search arranged it, which needn't be the lowest way. What is added can squeeze the spectators into the rest of a small cell, which can cost more than on a wide face at this coverage. Only a metal atom that is added, bare or in a complex, may bond to spectators, and not if one of its ligands is their like. Any other bond to one counts as another species, and so as another step. Whether such a layer would form, or last at a process's temperature, isn't tested here. Each reactant and product is at its lowest found, in a cell of its own with the whole layer. But Ru(CH2CHCH2)2(cod)* was sought by landing the free molecule, so a lower form may lie behind a barrier. A path may pass through such a form, and the values still count from the given one.", "the_layer_alone_in_rev-vdW-DF2": {"copies_by_their_bonds": {"N to 3 Ru": 12}}, "search": "The learned potential PET-MAD began 32 scans, tried tops in 128 further arrangements of the spectators, and refined the lowest. DFT tried 3 of its lowest paths, and a lower one may exist. Moves between sites, of the spectators too, are taken to be faster than the step.", "known_errors": ["Against 15 barriers of small molecules on Ru, Rh, Ir and NiAl, derived from measurements (three are those of functionals that match molecular beams, one of them RPBE), the mean absolute error was 0.41 eV (46% of the mean size) in rev-vdW-DF2, 0.50 (55%) in r²SCAN+rVV10, 0.35 (39%) in optB88-vdW and 0.16 (18%) in RPBE. On average rev-vdW-DF2 put the 7 from the gas 0.56 eV (77%) too low, the 5 splittings on the surface 0.29 eV (31%) too low and the 3 recombinations 0.28 eV (22%) too high. In rev-vdW-DF2, 29 differences between them of over 0.2 eV (0.87 on average) were 58% off, and 86% had the right sign. So rev-vdW-DF2 missed our pass mark (0.2 eV and 25%, with differences under 50% off and 85% right in sign). RPBE met it. Trends between faces are barely tested. No measured case had a halogen, a precursor or a large ligand, or was on Mo or a silicide.", "In all 26 whole reactions that were checked against tabulated enthalpies (of metal halides, carbonyls and RuO₄), all four methods put the way from the gaseous precursor to the film too far uphill, by a mean 1.6 to 1.9 eV a molecule (47% to 57% of the mean size). Their spread doesn't show this error, and how it's shared among the steps is unknown.", "That check is of clean faces. Among spectators only two values were checked, water's binding among O on Ru and CO's barrier to burning among O on Rh (with 0.44 of a layer, against the measured 0.5), and the mean absolute error was 0.18 eV (20% of the mean size) in rev-vdW-DF2, 0.33 (37%) in r²SCAN+rVV10, 0.18 (21%) in optB88-vdW and 0.27 (30%) in RPBE. These are too few for a pass.", "A lower arrangement may exist. A fragment that is no step's reactant has seldom had such a start.", "Of 161 random states and tops on covered faces, a search twice as long from another seed found one lower by over 0.1 eV for 29 (18%), by 1.12 eV at most, and only a higher one for 25. It found one for 1 of the 2 that had none.", "In 14 random cases with no spin in the narrower cells, VASP's r²SCAN+rVV10 gave the saddles' heights over their two ends within 0.008 eV of this program's on average (1.0% of their mean size), and 0.04 eV at worst."], "outcome": "The top is a saddle that was converged on DFT's forces, with a negative curvature along its mode. DFT relaxations from its two sides gave the structures before and after it. Those could stop at 0.05 eV/Å, so either may be a shelf and no true minimum.", "top_above_the_reactants_eV": {"covered": {"rev-vdW-DF2": 2.46, "r²SCAN+rVV10": 2.5, "optB88-vdW": 2.34, "RPBE": 2.02, "range": "0.48 eV, 21% of their mean size (0.16 eV without RPBE)"}}, "top_above_the_free_molecule_eV": {"covered": {"rev-vdW-DF2": 1.65, "r²SCAN+rVV10": 1.42, "optB88-vdW": 1.28, "RPBE": 2.5, "range": "1.22 eV, 71% of their mean size (0.37 eV without RPBE)", "signs": "agree"}}, "rates": {"about": "By transition-state theory, at kT/h over the highest in free energy of the top and the two sides, with no tunnelling, diffusion or count of equivalent paths. Where two fragments meet, a constant is per site, and is to be multiplied by both coverages. The adsorbate's atoms vibrate harmonically on a rigid slab, with imaginary modes and those under 50 cm⁻¹ raised to that, which understates the entropy of what is loosely bound. They leave out the layer's own vibrations and the entropy of its arrangements. The products apart have no energy here, so no rise to them is counted.", "°C": [200, 300, 400], "forward": {"rev-vdW-DF2_zero_point_change_to_the_top_eV": -0.16, "rev-vdW-DF2_prefactor_over_the_top_at_300_°C_per_s": "4.1e+15", "log10_rate_constant_per_s": {"rev-vdW-DF2": [-9.1, -4.6, -1.5], "r²SCAN+rVV10": [-9.5, -5.0, -1.8], "optB88-vdW": [-7.7, -3.5, -0.5], "RPBE": [-4.4, -0.7, 1.8], "range": [5.1, 4.3, 3.6], "range_without_RPBE": [1.8, 1.5, 1.3]}}, "from_the_gas": {"about": "Of an ideal gas that is trapped at every collision, and then either leaves or takes this step, on 15 sites a nm². It assumes a free way to where the path begins, which may be a ready hole in the layer, so the real chance may be orders of magnitude lower.", "collisions_per_site_and_s_at_10_Pa": [4700.0, 4300.0, 4000.0], "log10_chance_per_collision_if_the_way_in_is_free": {"rev-vdW-DF2": [-18.2, -15.1, -12.9], "r²SCAN+rVV10": [-15.8, -13.1, -11.2], "optB88-vdW": [-14.2, -11.8, -10.1], "RPBE": [-27.2, -22.5, -19.2], "range": [13.0, 10.7, 9.1], "range_without_RPBE": [4.0, 3.3, 2.8]}}}, "in_rev-vdW-DF2": {"apart": {"Ru(CH2CHCH2)2(cod)*": "no bond to the slab"}, "along_the_path": {"before": {"eV_against_the_top_on_the_structures_mesh": -1.09, "parting_Ru1–C28_Å": 2.18, "bonded": "it lies clear of the slab"}, "top": {"eV_against_the_top_on_the_structures_mesh": 0.0, "parting_Ru1–C28_Å": 3.96, "bonded": "it lies clear of the slab"}, "after": {"eV_against_the_top_on_the_structures_mesh": -1.3, "parting_Ru1–C28_Å": 5.88, "bonded": "Ru to 2 Ru; Ru to a spectator's N"}}, "at_the_top": {"bonds_to_the_slab_Å": "none, and the nearest contact is 2.82 Å", "own_bonds_Å": {"Ru1–C2": 2.24, "Ru1–C5": 2.11, "C2–C5": 1.42, "Ru1–C7": 2.1, "C5–C7": 1.43, "Ru1–C10": 2.11, "Ru1–C13": 2.15, "C10–C13": 1.42, "Ru1–C15": 2.12, "C13–C15": 1.42, "C18–C20": 1.34, "C20–C22": 1.49, "C22–C25": 1.53, "C25–C28": 1.51, "C28–C30": 1.34, "C30–C32": 1.5, "C18–C35": 1.51, "C32–C35": 1.54}, "bader_charge_e": -0.04, "bader_charges_e": {"Ru1": 0.5, "C2": -0.22, "C5": -0.11, "C7": -0.11, "C10": -0.16, "C13": -0.09, "C15": -0.12, "C18": -0.05, "C20": -0.05, "C22": 0.04, "C25": 0.06, "C28": -0.04, "C30": -0.04, "C32": 0.05, "C35": 0.06}, "work_function_eV": {"the_layer_alone": 3.21, "with_it": 3.29}, "wavenumbers_cm-1": "106i 19 31 36 38 46 47 53 59 78 82 92 111 136 144 178 240 252 275 316 319 351 361 362 419 427 433 459 468 507 549 634 664 675 708 713 718 734 737 786 821 827 843 885 886 891 895 901 905 919 935 953 968 982 985 993 1002 1004 1009 1061 1079 1117 1163 1168 1182 1198 1204 1210 1226 1247 1266 1294 1306 1330 1344 1348 1362 1368 1394 1399 1417 1431 1433 1434 1454 1467 1471 1654 1666 2550 2898 2899 2917 2940 2952 2958 2963 2970 2984 2989 2991 2993 3007 3016 3019 3019 3035 3046 3059 3074 3081", "to_the_nearest_spectators_Å": ["H9–H(l) 2.28", "H23–H(l) 2.30", "H23–H(l) 2.39"]}}, "notes": ["Ru(CH2CHCH2)2(cod)* is bound differently on the clean face (C to 2 Ru; H to 1 Ru; C to 1 Ru), so the two faces' values are of unlike states.", "The clean face's top is no saddle.", "The two faces' tops are bound in unlike ways, so their difference includes a change of path.", "In RPBE the reactant lies above the free molecule at this structure, so barriers and rates from that state mean little there."], "doubts": ["Some of these results are doubtful; see the notes after them."], "notes_on_the_results": {"doubts": ["On PET-MAD 13 of 112 starts of Ru(CH2CHCH2)2(cod)* on the clean face broke up, so it may split as it lands. Its state is only the lowest that stayed whole."]}, "run_times": ["a search for a fragment's layers with the learned potential PET-MAD (162 atoms): 2,599 s on 16 vCPUs (AMD EPYC).", "anneals by molecular dynamics, and relaxations with a learned potential, and not DFT (124 atoms): 93 s on one shared H100.", "relaxations with a learned potential, and not DFT (124 atoms): 1 s on one shared H100.", "rev-vdW-DF2 relaxation of a slab in our DFT code, 4 runs (124 atoms): 105 to 121 s each on 16 vCPUs (AMD EPYC).", "rev-vdW-DF2 single point on a slab in our DFT code, with a search for lower electronic states, 3 runs (124 atoms): 66 to 900 s each on 16 vCPUs (AMD EPYC).", "a search for a fragment's poses with the learned potential PET-MAD (137 atoms): 1,658 s on 16 vCPUs (Intel Xeon).", "a search for a step's saddles with the learned potential PET-MAD, 2 runs (137 to 161 atoms): 5,181 to 6,653 s each on 16 vCPUs (AMD EPYC, Intel Xeon).", "a search for a fragment's poses among spectators with the learned potential PET-MAD (161 atoms): 427 s on 16 vCPUs (Intel Xeon).", "rev-vdW-DF2 search for a saddle and its ends in our DFT code, with the learned potential PET-MAD choosing the steps (161 atoms): 4,211 s on 16 vCPUs (AMD EPYC).", "r²SCAN+rVV10 single point on a slab in our DFT code, with a search for lower electronic states, 2 runs (124 to 161 atoms): 358 to 613 s each on 16 vCPUs (AMD EPYC, Intel Xeon).", "optB88-vdW single point on a slab in our DFT code, with a search for lower electronic states, 2 runs (124 to 161 atoms): 111 to 498 s each on 16 vCPUs (AMD EPYC, Intel Xeon).", "RPBE single point on a slab in our DFT code, with a search for lower electronic states, 2 runs (124 to 161 atoms): 78 to 157 s each on 16 vCPUs (AMD EPYC).", "a run of our DFT code that needed more memory (161 atoms): 468 s on 16 vCPUs (AMD EPYC).", "rev-vdW-DF2 single point on a slab in our DFT code, with a search for lower electronic states (161 atoms): 498 s on 32 vCPUs (AMD EPYC).", "rev-vdW-DF2 force constants of an adsorbate by finite differences in our DFT code, 7 runs (161 atoms): 1,258 to 3,554 s each on 16 vCPUs (AMD EPYC, Intel Xeon)."]}